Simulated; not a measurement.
{"formula": "Ba2CaTe3", "space_group": "P-3m1", "property": "electronic permittivity and Born charges", "method": {"name": "HSE06 perturbation theory, with the ions held, on the structure from r²SCAN+rVV10", "program": "dft", "known_error": "In our tests of HSE06 on 19 crystals without moments, the electronic permittivity was typically 2% from the measured one, and at worst 35% too low."}, "notes": ["The indices and the reflectance, at normal incidence, hold well below the gap and above the vibrations, and the polarisability is by Clausius and Mossotti's relation. A single permittivity is a mean over directions, and the single index and the reflectance follow from the mean electronic permittivity. The principal indices are listed lowest first, and the birefringence is their spread.", "Tensors have x along a and y in the plane of a and b, and a Born tensor is that of the atom at its site's listed position, with a row for each direction of the field. An element's sites are numbered in the structure's order.", "The structure's stability wasn't tested in HSE06.", "The values leave out spin–orbit coupling.", "The remaining notes are on the crystal's structure and ground state.", "The gap in r²SCAN+rVV10 is typically 20 to 30% too narrow, by our tests.", "With spin–orbit coupling a gap in r²SCAN+rVV10 is usually too narrow, so it needn't be nearer the real one than the gap without."], "caution": "Some of these results are doubtful; see the notes after them.", "values": {"electronic_permittivity": 5.51, "refractive_index": 2.35, "principal_refractive_indices": [2.342, 2.342, 2.356], "birefringence": 0.014, "reflectance_below_the_gap": 0.162, "electronic_polarisability_Å3_per_formula_unit": 33.7, "electronic_permittivity_tensor": [[5.48, 0, 0], [0, 5.48, 0], [0, 0, 5.55]], "born_charges_e": [{"site": "Ba", "mean": 2.54, "tensor": [[2.47, 0, 0], [0, 2.47, 0], [0, 0, 2.69]]}, {"site": "Ca", "mean": 2.36, "tensor": [[2.49, 0, 0], [0, 2.49, 0], [0, 0, 2.11]]}, {"site": "Te1", "mean": -2.54, "tensor": [[-2.46, 0, 0], [0, -2.46, 0], [0, 0, -2.69]]}, {"site": "Te2", "mean": -2.45, "tensor": [[-2.48, 0, 0], [0, -2.48, 0], [0, 0, -2.4]]}]}, "structure": {"cell": {"a": 4.797, "c": 11.804}, "sites": [["Ba", "2d", "1/3", "2/3", 0.3227], ["Ca", "1a", 0, 0, 0], ["Te", "1b", 0, 0, 0.5], ["Te", "2d", "1/3", "2/3", 0.8551]], "relaxed_in": "r²SCAN+rVV10", "starting_structure": "a calculated one from the Open Quantum Materials Database"}, "ground_state": {"method": "r²SCAN+rVV10", "program": "dft", "energy_above_hull_meV_per_atom": 24, "magnetic_order": "none"}, "notes_on_the_results": {"notes": ["Those differ slightly, which adds to the error of any difference between the runs, and can by itself fail a check.", "The field's k-mesh was a little too coarse. So HSE06's response is corrected by two thirds of the change that r²SCAN shows from that mesh to a converged one, since HSE06's electronic permittivity changed by about that share in our tests. Uncorrected, the mean electronic permittivity is 5.43."]}, "run_times": {"this_property": ["HSE06 single point (6 atoms, 36 k-points): 11 s on 16 vCPUs (AMD EPYC).", "HSE06 DFPT permittivity and Born charges with their ground state (6 atoms, 36 k-points): 6.2 min on 16 vCPUs (AMD EPYC).", "r²SCAN DFPT permittivity and Born charges with their ground state (6 atoms, 36 k-points): 48 s on 4 vCPUs (AMD EPYC).", "r²SCAN DFPT permittivity and Born charges with their ground state (6 atoms, 72 k-points, further k-points of its own for the field's response): 33 s on 4 vCPUs (Intel Xeon).", "Together these used 1.8 vCPU-hours."]}}